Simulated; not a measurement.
{"formula": "GdScS3", "space_group": "Pnma", "property": "relaxed structure and formation energy", "method": {"name": "r²SCAN", "program": "dft", "known_error": "On compounds other than oxides and halides in our tests, it missed measured formation enthalpies by 0.06 eV per atom and volumes by 1.6% on average. Its competing phases and elements may have used any of our builds. Put on one zero, their energies agreed within 0.13 meV per atom in nine of ten, but about one magnetic run in fifty ended in another state."}, "notes": ["A learned potential took the relaxation's first steps, and DFT finished it. No distortion of lower symmetry was looked for, except any that an order of spins or orbitals brings, so the crystal may be unstable against one.", "The hull is built from a list of measured and predicted phases of these elements, in the same method. Most of those were relaxed by a learned potential and then loosely by DFT, which in a few left the potential's cell as it was.", "In our tests the cohesive energies of 22 transition metals missed by 0.4 eV per atom on average, and a compound carries its elements' errors in proportion.", "A label such as S1 counts that element's sites, in the structure's order.", "Our list of phases has no other structure of this formula, so none was compared.", "The gap in r²SCAN is typically 20 to 30% too narrow, by our tests.", "r²SCAN can choose the wrong magnetic order, or give one to a crystal that really has none."], "caution": "Some of these results are doubtful; see the notes after them.", "values": {"formation_energy_eV_per_atom": -2.285, "energy_above_hull_meV_per_atom": 0, "cohesive_energy_eV_per_atom": 5.67, "band_gap_eV": 2.09, "gap_is_direct": true, "least_direct_gap_eV": 2.09, "density_g_per_cm3": 4.6, "volume_Å3_per_atom": 21.57, "magnetic_order": "antiferromagnetic", "kind_of_order_is_decided_in_this_method": false, "net_moment_μB_per_formula_unit": 0.0, "dimensions_of_bonding": 3, "is_polar": false, "nearest_neighbours_Å": {"Sc–S": 2.54, "Gd–S": 2.76}, "neighbours": {"Gd": "8 S (6 at 2.76 to 2.94 and 2 at 3.39 Å) [1 more S at 3.99 Å]", "Sc": "6 S (2 at 2.54, 2 at 2.56 and 2 at 2.58 Å) [ScS₆ octahedron]", "S1": "2 Sc at 2.56 Å and 2 Gd at 2.76 Å", "S2": "2 Sc at 2.54 and 2.58 Å and 3 Gd (1 at 2.80, 1 at 2.94 and 1 at 3.39 Å)"}, "shortest_distances_of_other_pairs_Å": {"Gd–Sc": 3.7}, "lowest_mixture_of_other_formulas": [{"formula": "Gd3ScS6", "space_group": "Pnnm", "share_of_atoms": 0.667, "formation_energy_eV_per_atom": -2.326, "structure_is_from": "the Materials Project"}, {"formula": "Sc2S3", "space_group": "Fddd", "share_of_atoms": 0.333, "formation_energy_eV_per_atom": -2.197, "structure_is_from": "the Materials Project"}], "energy_above_that_mixture_meV_per_atom": -3}, "measured": ["Measured at an unlisted temperature: a = 7.036 Å, b = 9.457 Å and c = 6.383 Å (Jin et al., Journal of Solid State Chemistry 182, 1075, 2009; COD 1528608). The relaxed volume is 1.5% larger. In the measured cell, the relaxed fractional coordinates put every atom within 0.02 Å of its measured place.", "Measured: band gap 2.1 eV (optical band gap).", "Measured: volume 21.24 Å³/atom (diffraction)."], "structure": {"cell": {"a": 7.055, "b": 9.525, "c": 6.418}, "sites": [["Gd", "4c", 0.0993, 0.25, 0.4611], ["Sc", "4a", 0, 0, 0], ["S", "4c", 0.4549, 0.25, 0.6396], ["S", "8d", 0.1855, 0.5681, 0.6769]], "relaxed_in": "r²SCAN", "before_relaxation": {"source": "a measured one from the Crystallography Open Database", "space_group": "Pnma", "cell": {"a": 7.036, "b": 9.457, "c": 6.383}, "sites": [["Gd", "4c", 0.0985, 0.25, 0.4626], ["Sc", "4a", 0, 0, 0], ["S", "4c", 0.4553, 0.25, 0.6385], ["S", "8d", 0.1849, 0.5669, 0.6752]]}}, "notes_on_the_results": {"notes": ["The lowest orders that were compared lie within 1 meV per magnetic atom of each other, so in this method the crystal would order only below about 10 K, if at all, unless other pairs of spins couple more strongly.", "Through its 8 S, Gd shares faces with 2 Sc, edges with 4 Gd and 4 Sc, and corners with 6 Gd and 2 Sc. Through its 6 S, Sc shares faces with 2 Gd, edges with 4 Gd, and corners with 2 Gd and 6 Sc (Sc–S–Sc 136 to 138°).", "The formation energy is relative to ferromagnetic hcp Gd, hcp Sc (ferromagnetic in r²SCAN, unlike the real metal; the moments lower that metal by about 40 meV per Sc atom) and orthorhombic S₈.", "The relaxed crystal is itself among the listed phases, one from the Materials Project, and the Materials Project or the COD lists a sample in its space group.", "The magnetic order is undecided, since the lowest states are too close to rank with confidence.", "The gap depends on the order: in r²SCAN and on the same k-points, another state, with a net moment of 3.5 μB per formula unit, has a gap that is 0.07 eV narrower.", "The band gap is direct, at Γ."]}, "run_times": {"relaxation_and_ground_state": ["r²SCAN single point, 8 runs (20 atoms, spin-polarised): from 20 s (24 k-points, light settings) to 40 s (24 k-points) on 4 vCPUs, summing to 3.7 min.", "r²SCAN single point, 11 runs (spin-polarised): from 15 s (40 atoms, 12 k-points, light settings) to 27 s (20 atoms, 96 k-points) on 16 vCPUs, summing to 3.7 min.", "r²SCAN relaxation (20 atoms, 24 k-points, spin-polarised, 5 steps): 19 s on 16 vCPUs (Intel Xeon).", "r²SCAN single point with band energies, 2 runs (20 atoms, 96 k-points, spin-polarised): 40 s (bands at 57 k-points) and 91 s (bands at 4 k-points) on 16 vCPUs.", "Together these used 1.9 vCPU-hours."]}}